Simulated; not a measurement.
{"formula": "Hf3Fe4P4", "space_group": "Immm", "property": "orbital make-up of the electronic states", "method": {"name": "r²SCAN, with Löwdin's projections of the states", "program": "our DFT code", "known_error": "In our tests on 61 crystals, our DFT code and VASP agreed within 0.05 eV on a centre and 1 point on a share nine times in ten, but another choice of orbitals often changes a share by 10 to 60% of itself, and typically moves a centre by 0.1 eV, or by 0.3 for an early metal's d and 0.7 for a metal's p."}, "notes": ["Our DFT code projects the states on free atoms' orbitals, made orthogonal by Löwdin's method, and our own script averages over energy, so counts and shares are approximate.", "A shell's centre is the mean energy of the middle 80% of its filled states, over all its element's atoms, and its marks are the means around their 10% and 90% points. Its count includes its share of the bonds, so a formally empty shell has one too.", "Energies are from the Fermi level, and states are counted down to −12 eV, or −17 for Hf 5d and P 3p. A shell may have gaps between its marks, so its centre is a mean and needn't be a level. Weight in a distant band can pull a mark far out, and the centre too.", "Densities of states are of both spins, and are converged to about 5%, except beside narrow peaks and in dips. Those at the Fermi level are averaged over about 0.1 eV, so beside a steep edge they take in its tail.", "The rest of the states lies in shells that aren't named, such as most elements' outer s, or in no orbital, as between the atoms. Most metals' empty p shells aren't projected on, so their neighbours' counts and shares take in part of that weight.", "These states are calculated without spin–orbit coupling, which would split Hf 5d.", "The remaining notes are on the crystal's structure and ground state.", "r²SCAN puts the magnetic metals Cr, Fe and Co too low in energy beside many of their compounds, so one that has been made can seem unstable, most of all where that element is among its competing phases.", "r²SCAN can give a metal moments that are too large, or that the real one lacks, and can choose the wrong order."], "caution": "The crystal's structure or ground state is in some doubt; see the notes after the results.", "values": {"filled_shells": {"Hf 5d": {"electrons_per_atom": 3.3, "centre_eV": -3.7, "lower_mark_eV": null, "upper_mark_eV": -0.9}, "Fe 3d": {"electrons_per_atom": 6.8, "centre_eV": -2.76, "lower_mark_eV": -5.2, "upper_mark_eV": -0.8}, "P 3p": {"electrons_per_atom": 3.8, "centre_eV": -5.26, "lower_mark_eV": -7.4, "upper_mark_eV": -2.2}}, "states_at_the_fermi_level_per_eV_per_atom": 0.58, "mean_states_per_eV_per_atom_in_ranges_from_the_fermi_level": {"−1.5 to 0 eV": 0.55, "−0.3 to 0 eV": 0.45, "0 to 0.3 eV": 0.61, "0 to 1.5 eV": 0.65}, "shares_at_the_fermi_level_percent": {"Fe 3d": 65, "Hf 5d": 22, "P 3p": 6, "the rest": 6}, "states_at_the_fermi_level_per_eV_per_atom_of_its_element": {"Hf 5d": 0.47, "Fe 3d": 1.03, "P 3p": 0.097}}, "structure": {"cell": {"a": 3.502, "b": 6.996, "c": 12.439}, "sites": [["Hf", "2a", 0, 0, 0], ["Hf", "4j", 0.5, 0, 0.3812], ["Fe", "8l", 0, 0.3032, 0.3234], ["P", "4h", 0, 0.2127, 0.5], ["P", "4i", 0, 0, 0.2223]], "relaxed_in": "r²SCAN", "starting_structure": "a calculated one from the Alexandria database"}, "ground_state": {"method": "r²SCAN", "program": "our DFT code", "energy_above_hull_meV_per_atom": 72, "magnetic_order": "ferromagnetic", "kind_of_order_is_decided_in_this_method": false}, "notes_on_the_results": {"notes": ["Part of Hf 5d lies far down, among the s bands, which pull its lower mark down to −9.5 eV, so that isn't given as a value.", "Within 1.5 eV of the Fermi level the density of states, per eV and atom and averaged over about 0.1 eV, is highest (0.84) at +0.60 eV. Within 1.5 eV of the Fermi level it is lowest (0.38) at −0.30 eV.", "The remaining notes are on the crystal's structure and ground state.", "The magnetic order is undecided, since the lowest states are too close to rank with confidence."]}, "run_times": {"this_property": ["Our DFT code, r²SCAN single point with density of states (11 atoms, 11×11×11 k-mesh, 19×19×19 k-mesh for the density of states, spin-polarised): 2.9 min on 16 vCPUs (AMD EPYC)."]}}